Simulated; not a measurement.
{"formula": "Rh3Pt5", "space_group": "Cmmm", "property": "electric field gradients and quadrupole couplings", "method": {"name": "r²SCAN", "program": "our DFT code", "known_error": "In our tests on 74 crystals, none a known magnet or with a U, 83 quadrupole couplings lay typically 10% from the measured ones, but small ones can be far off, and in four salts with nearly degenerate d orbitals Fe's Mössbauer splittings were mostly 1.6 to 3 times too large."}, "notes": ["The gradients are for atoms at rest. Vzz is the tensor's principal value of largest size. A site's number counts its element's sites in the structure's order. The gradients are calculated with harder PAW data than usual, which can change the gradients at elements other than Pt by about a tenth.", "Spin–orbit coupling is left out, which can move the gradients at and beside Pt. In our tests it moved some heavy elements' by next to nothing, and Bi's in Bi₂Se₃ by over half.", "The gradients are those of the magnetic state, whose order, uneven filling of the orbitals or slight distortion can give a site a gradient or an asymmetry that the structure's symmetry forbids. Where it makes a site's atoms differ, the largest is given.", "The remaining notes are on the crystal's structure and ground state.", "The magnetic orders were compared without spin–orbit coupling, which is strong on Rh, and can change which is lowest.", "r²SCAN can give a metal moments that are too large, or that the real one lacks, and can choose the wrong order."], "caution": "Some of these results are doubtful; see the notes after them.", "values": {"sites": {"Rh1": {"Vzz_1e21_V_per_m2": -0.79, "asymmetry": 0.8}, "Rh2": {"Vzz_1e21_V_per_m2": -0.4, "asymmetry": 0.63}}}, "structure": {"cell": {"a": 7.807, "b": 7.769, "c": 3.895}, "sites": [["Rh", "2a", 0, 0, 0], ["Rh", "4j", 0, 0.248, 0.5], ["Pt", "2b", 0.5, 0, 0], ["Pt", "4e", 0.25, 0.25, 0], ["Pt", "4h", 0.247, 0, 0.5]], "relaxed_in": "r²SCAN", "starting_structure": "a calculated one from the Alexandria database"}, "ground_state": {"method": "r²SCAN", "program": "our DFT code", "energy_above_hull_meV_per_atom": 9, "magnetic_order": "ferromagnetic"}, "notes_on_the_results": {"notes": ["At Pt2, a coarser mesh of k-points changes the gradient by 7%.", "At Pt3, a coarser mesh of k-points changes the gradient by 12%.", "By Löwdin's projections, Pt1's d orbitals hold 8.92 electrons, and dxy + dx²−y² − (dxz + dyz)/2 − dz² is +0.01, with z along the axis of Vzz; Pt2's d orbitals hold 8.88 electrons, and dxy + dx²−y² − (dxz + dyz)/2 − dz² is 0.00, with z along the axis of Vzz; Pt3's d orbitals hold 8.88 electrons, and dxy + dx²−y² − (dxz + dyz)/2 − dz² is +0.01, with z along the axis of Vzz. These counts move charge from anions to cations, so they compare only between sites with like neighbours, and to about 0.03 electron. A positive imbalance makes Vzz more positive, but uneven p orbitals, which aren't counted, often outweigh it.", "The gradient at Pt1, Pt2 and Pt3 is what is left of large parts that cancel. In our repeats of gradients over 0.3 × 10²¹ V/m² that passed our other checks, our DFT code's and VASP's sizes differed by over a quarter at 3 of 36 sites of Pd and 12 of 55 of Pt.", "At Rh1 and Rh2, a coarser mesh of k-points may change the gradient by up to a quarter, or by 0.04 × 10²¹ V/m² where it is small.", "Where the asymmetry is near 1, Vzz's sign and axis say little.", "The remaining notes are on the crystal's structure and ground state.", "Spin–orbit coupling takes the ground state's largest spin moment from 0.71 to 0.40 μB."]}, "run_times": {"this_property": ["Our DFT code, r²SCAN single point with electric field gradients, 2 runs (8 atoms, spin-polarised, 800 eV cutoff): 3.9 min (1,584 k-points) and 4.6 min (3,328 k-points) on 16 vCPUs (Intel Xeon).", "Our DFT code, r²SCAN single point (8 atoms, 800 k-points, spin-polarised): 63 s on 16 vCPUs (Intel Xeon).", "Together these used 2.5 vCPU-hours."]}}